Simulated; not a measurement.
{"formula": "CaBi2SnO8", "space_group": "Cmmm", "property": "electric field gradients and quadrupole couplings", "method": {"name": "r²SCAN", "program": "dft", "known_error": "In our tests on 74 crystals, 83 quadrupole couplings of various elements lay typically 10% from the measured ones, and within 25% four times in five, though small ones can be far off."}, "notes": ["The gradients are for atoms at rest. Vzz is the tensor's principal value of largest size. A coupling is the size of eQVzz/h, for the isotope's tabulated quadrupole moment Q (Stone, IAEA, INDC(NDS)-0833, 2021, and for Bi arXiv:2503.19488). A site's number counts its element's sites in the structure's order. The gradients are calculated with harder PAW data than usual, which can change the gradients at elements other than Bi by about a tenth.", "Spin–orbit coupling is left out, which can move the gradients at and beside Bi and Sn. In our tests it moved some heavy elements' by next to nothing, and Bi's in Bi₂Se₃ by over half.", "The remaining notes are on the crystal's structure and ground state.", "The ground state's two gaps alone don't show whether spin–orbit coupling has inverted the bands.", "The gap of an oxide of Zn, Cd, In or tetravalent Sn in r²SCAN is often half the real one."], "structure": {"cell": {"a": 6.79, "b": 7.122, "c": 6.729}, "sites": [["Ca", "2a", 0, 0, 0], ["Bi", "4l", 0, 0.5, 0.2515], ["Sn", "2d", 0, 0, 0.5], ["O", "4i", 0, 0.3181, 0], ["O", "4j", 0, 0.3016, 0.5], ["O", "8o", 0.1976, 0, 0.2716]], "relaxed_in": "r²SCAN", "starting_structure": "a calculated one from the Alexandria database"}, "values": {"sites": {"Ca": {"Vzz_1e21_V_per_m2": 2.93, "asymmetry": 0.72, "isotope": "43Ca", "quadrupole_coupling_size_MHz": 2.89, "highest_NQR_line_MHz": 0.584}, "Bi": {"Vzz_1e21_V_per_m2": 28.3, "asymmetry": 0.64, "Vzz_axis": "along b", "isotope": "209Bi", "quadrupole_coupling_size_MHz": 288, "highest_NQR_line_MHz": 46.5}, "Sn": {"Vzz_1e21_V_per_m2": 11.9, "asymmetry": 0.2}, "O1": {"Vzz_1e21_V_per_m2": 12.4, "asymmetry": 0.72, "isotope": "17O", "quadrupole_coupling_size_MHz": 7.69, "highest_NQR_line_MHz": 2.13}, "O2": {"Vzz_1e21_V_per_m2": -14.0, "asymmetry": 0.1, "isotope": "17O", "quadrupole_coupling_size_MHz": 8.66, "highest_NQR_line_MHz": 2.59}, "O3": {"Vzz_1e21_V_per_m2": 13.6, "asymmetry": 0.38, "isotope": "17O", "quadrupole_coupling_size_MHz": 8.41, "highest_NQR_line_MHz": 2.45}}}, "ground_state": {"method": "r²SCAN", "program": "dft", "energy_above_hull_meV_per_atom": 71, "magnetic_order": "none"}, "notes_on_the_results": {"notes": ["By Löwdin's projections, Bi's p orbital along the axis of Vzz holds 0.53 electrons, and the two across it 0.56 each on average. These counts move charge from anions to cations, so they compare only between sites with like neighbours, and to about 0.03 electron. In our tests an imbalance of under 0.2 electron followed the gradient poorly."]}, "run_times": {"this_property": ["r²SCAN single point with electric field gradients, 2 runs (12 atoms, 800 eV cutoff): 19 s (576 k-points) and 29 s (1,176 k-points) on 16 vCPUs (AMD EPYC).", "r²SCAN single point (12 atoms, 576 k-points): 12 s on 16 vCPUs (AMD EPYC).", "Together these used 16 vCPU-minutes."]}}